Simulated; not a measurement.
{"material": "amorphous B₃₂Ge₂₃Zr₂₃Si₂₂ oxide", "family": "silicate glasses and oxynitrides", "design": {"base": "B", "second": "Si", "second_percent": 22, "third": "Ge", "third_percent": 23, "fourth": "Zr", "fourth_percent": 23, "nitrogen": 0}, "nominal_atomic_percent": {"B": 11.27, "Ge": 8.1, "O": 64.79, "Si": 7.75, "Zr": 8.1}, "method": "The learned potential PET-MAD-S 1.6 cooled 6 melts of about 99 atoms (starting temperature 3400 to 4400 K) at 94 to 120 K/ps, with its pressure corrected to DFT's, to 45% of their starting temperature, and then to 300 K in a few ps. r²SCAN+rVV10 then relaxed each glass's atoms and volume at 0 K. Springs kept the hot anions from pairing. So fast a quench leaves more disorder than a real glass has, and the composition may really crystallise or unmix. VASP then calculated the cells in r²SCAN+rVV10 at one k-point, without spin. A cell counts as relaxed if no force is over 0.15 eV/Å. A learned potential proposes how the ions follow a strain or a field, and directions in which it slides are pinned. That can leave one cell's modulus a fifth too high. The moduli are Voigt's averages, an upper bound. Neighbours are counted within 1.32 times the cation's usual distance to its three nearest anions, and their means are over the cations. The mean bond length averages each kind of bond's median. The formation energy is from the elements' crystals and molecules, whose runs had their own cutoff and k-meshes, with no correction. The electrons' responses are plain r²SCAN's. The spectrum is of independent electrons on a finer mesh, with the empty bands raised by HSE06's shift. Tauc's line is fitted where α is 30,000 to 200,000 per cm, and no gap is given where it ends well below the cells' lowest transitions. The index is at 633 nm, from ε∞ in a finite field, with that spectrum's dispersion.", "check_against_measurements": {"summary": "Against measurements on dense films and bulk glasses of oxides and oxynitrides, this method's mean error, and its root-mean-square error in a change, were: density 1% low and 5% (45 cases); Young's modulus 18% low and 21% (29 cases); index 1% high and 3% (34 cases); dielectric constant κ 3% low and 37% (76 cases); Tauc gap 13% low and 23% (31 cases, and 1 with no value). Over amorphous materials of all sorts, they were 1% high and 2% for 50 bond lengths, and 1% high and 13% for 53 coordination numbers. No formation energy or thermal conductivity was compared.", "properties": {"density": {"bar": "met", "least_change_taken_as_resolved": "12%"}, "Young's modulus": {"bar": "missed, with an error in a change of 21% (23% among films), against a bar of 11% and 64% for predicting no change", "least_change_taken_as_resolved": "26%"}, "refractive index": {"bar": "missed, with an error in a change of 4.1% among films, against a bar of 3.5% and 19% for predicting no change", "least_change_taken_as_resolved": "7%"}, "dielectric constant κ": {"bar": "missed, with an error in a change of 37% (45% among films), against a bar of 15% and 90% for predicting no change", "least_change_taken_as_resolved": "57%"}, "Tauc gap": {"bar": "missed, with an error in a change of 23%, against a bar of 9% and 39% for predicting no change", "least_change_taken_as_resolved": "26%"}, "mean bond length": {"bar": "missed, with an error in a change of 2.7% among films, against a bar of 2% and 22% for predicting no change", "least_change_taken_as_resolved": "4%"}, "mean coordination number": {"bar": "missed, with an error in a change of 13% (15% among films), against a bar of 10% and 69% for predicting no change", "least_change_taken_as_resolved": "17%"}}}, "density_g_per_cm3": {"mean": 3.311, "standard_error": 0.043, "cells": 6}, "youngs_modulus_gpa": {"mean": 55.509, "standard_error": 2.773, "cells": 6}, "refractive_index": {"mean": 1.684, "standard_error": 0.013, "cells": 4}, "static_dielectric_constant": {"mean": 7.177, "standard_error": 0.141, "cells": 4}, "tauc_gap_ev": {"mean": 5.692, "standard_error": 0.161, "cells": 4}, "mean_coordination": {"mean": 4.124, "standard_error": 0.033, "cells": 6}, "mean_bond_length_angstrom": {"mean": 1.739, "standard_error": 0.007, "cells": 6}, "formation_energy_ev_per_atom": {"mean": -2.673, "standard_error": 0.005, "cells": 6}, "reuss_lower_bound_on_youngs_modulus_gpa": 44.282, "neighbours": {"B": {"O": {"number": 3.029, "median_distance_angstrom": 1.37}}, "Ge": {"O": {"number": 4.083, "median_distance_angstrom": 1.75}}, "O": {"B": {"number": 0.534, "median_distance_angstrom": 1.37}, "Ge": {"number": 0.508, "median_distance_angstrom": 1.75}, "Si": {"number": 0.479, "median_distance_angstrom": 1.623}, "Zr": {"number": 0.723, "median_distance_angstrom": 2.08}}, "Si": {"O": {"number": 4.022, "median_distance_angstrom": 1.623}}, "Zr": {"O": {"number": 5.812, "median_distance_angstrom": 2.08}}}, "spectrum": {"note": "Near and below the gap it includes the defect states that so fast a quench leaves.", "photon_energy_ev": [4.7, 5.2, 5.7, 6.2, 6.7, 7.2, 7.7, 8.2, 8.7], "epsilon_2": [0.0, 0.0, 0.027, 0.205, 0.642, 1.403, 2.061, 2.287, 2.193]}, "notes_on_the_results": {"remarks": ["HSE06's highest filled and lowest empty levels at Γ, which may be a defect's, lie 5.62, 5.37, 5.08, 5.70 eV apart in the cells. It puts the six levels on each side of the gap 1.24 eV further apart, on average, than r²SCAN does.", "Tauc's line is fitted to the cells' mean r²SCAN spectrum of independent electrons, raised by that much, where α is 30,000 to 200,000 cm⁻¹. α first reaches 10,000 cm⁻¹ at 5.85 eV and 100,000 cm⁻¹ at 6.70 eV.", "The cells' own indices are 1.710, 1.697, 1.649, 1.678, and those cells' mean density is 3.303 g/cm³."]}, "run_times": ["melt and quench on the learned potential PET-MAD-S 1.6 (with VASP's single points, to correct its pressure), 6 runs (97 to 102 atoms): 7,287 to 10,013 s each on 4 vCPUs (AMD EPYC).", "r²SCAN+rVV10 relaxation in VASP, 6 runs (97 to 102 atoms): 412 to 812 s each on 16 vCPUs (AMD EPYC, Intel Xeon).", "r²SCAN response to a field in VASP, 4 runs (97 to 102 atoms): 900 to 2,830 s each on 16 vCPUs (AMD EPYC, Intel Xeon).", "r²SCAN+rVV10 force constants in VASP, 4 runs (97 to 102 atoms): 979 to 1,333 s each on 16 vCPUs (AMD EPYC, Intel Xeon).", "r²SCAN+rVV10 elastic constants in VASP, 6 runs (97 to 102 atoms): 1,388 to 2,001 s each on 16 vCPUs (AMD EPYC, Intel Xeon).", "HSE06 levels in VASP, 4 runs (97 to 102 atoms): 154 to 244 s each on 16 vCPUs (AMD EPYC, Intel Xeon).", "r²SCAN optical spectrum in VASP, 4 runs (97 to 102 atoms): 602 to 935 s each on 16 vCPUs (AMD EPYC)."]}